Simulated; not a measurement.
{"formula": "CaF2", "space_group": "Fm-3m", "property": "Bader charges", "method": {"name": "r²SCAN, with Bader's analysis of the density", "program": "our DFT code", "known_error": "In our tests on over 100 crystals, our DFT code's and VASP's mean charges of an element differed by 0.01 e in the median, and by about 0.3 e at most, in perchlorates, where our DFT code's match a calculation with all the electrons."}, "notes": ["A Bader charge is not an oxidation state: in a salt it's usually smaller, and in an alloy it also counts how the atoms share the space.", "Our own script averages the atoms' charges, and gives any maximum of the density on a bond between two like atoms of a non-metal or metalloid to those atoms.", "The remaining notes are on the crystal's structure and ground state.", "The gap of a halide in r²SCAN is typically 25 to 35% too narrow, by our tests."], "caution": "The crystal's structure or ground state is in some doubt; see the notes after the results.", "structure": {"cell": {"a": 5.439}, "sites": [["Ca", "4a", 0, 0, 0], ["F", "8c", 0.25, 0.25, 0.25]], "relaxed_in": "r²SCAN", "starting_structure": "a calculated one from the Open Quantum Materials Database"}, "values": {"mean_charges_e": {"Ca": 1.69, "F": -0.85}, "mean_basin_volumes_Å3": {"Ca": 11.3, "F": 14.5}}, "ground_state": {"method": "r²SCAN", "program": "our DFT code", "energy_above_hull_meV_per_atom": 0, "magnetic_order": "none"}, "notes_on_the_results": {"notes": ["The remaining notes are on the crystal's structure and ground state.", "The crystal's relaxation began in space group Pa-3 with 12 atoms in the primitive cell, and ended within 0.03 Å of the higher symmetry of space group Fm-3m.", "Only estimates put some other structures of this formula higher, so one may still be lower. They rest partly on a stored DFT result in our DFT code's r²SCAN+rVV10, shifted by a fit to the scale of our DFT code's r²SCAN, and partly on a structure that a learned potential relaxed, and DFT didn't."]}, "run_times": {"this_property": ["Our DFT code, r²SCAN single point with Bader charges (3 atoms, 1,024 k-points): 1 s on 4 vCPUs (AMD EPYC)."]}}